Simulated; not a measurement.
{"formula": "TaFeIr2", "space_group": "P4/mmm", "property": "magnetocrystalline anisotropy and orbital moments", "method": {"name": "r²SCAN with spin–orbit coupling, in the projected form, by second variation, summed by tetrahedra", "program": "dft", "known_error": "On 20 ferromagnetic metals in our tests, given their measured structures and orders, it had the measured easy direction for 16 and the anisotropy constant within a factor of two for 10, but another order can reverse its sign. r²SCAN has no unique form for spins that can tilt. On 60 random magnets with small cells, in the DFT code but with smearing, older PAW data and coarser k-meshes, the spin–orbit part in its multicollinear form, which we trust less, differed from the projected form's by a median of 21%, and had the other sign for 6. In the projected form, second variation came within 10% of self-consistent runs for 56 of the 58 of those that had both."}, "notes": ["With so heavy an element, second variation can be a third off a self-consistent result.", "The anisotropy is for 0 K, and includes the dipolar energy. We haven't tested the orbital moments against measurements.", "The remaining notes are on the crystal's structure and ground state.", "r²SCAN puts the magnetic metals Cr, Fe and Co too low in energy beside many of their compounds, so one that has been made can seem unstable, most of all where that element is among its competing phases.", "r²SCAN can give a metal moments that are too large, or that the real one lacks, and can choose the wrong order."], "values": {"anisotropy_constant_MJ_per_m3": 5.83, "anisotropy_energy_meV_per_magnetic_atom": 2.1, "easy_axis": "c", "direction_is_clear_of_the_k_point_error": true, "orbital_moments_μB": {"spins along c": {"Fe": 0.065}, "spins along a": {"Fe": 0.059}}}, "structure": {"cell": {"a": 3.955, "c": 3.686}, "sites": [["Ta", "1a", 0, 0, 0], ["Fe", "1c", 0.5, 0.5, 0], ["Ir", "2e", 0, 0.5, 0.5]], "relaxed_in": "r²SCAN", "starting_structure": "a calculated one from the Alexandria database"}, "ground_state": {"method": "r²SCAN", "program": "dft", "energy_above_hull_meV_per_atom": 18, "magnetic_order": "antiferromagnetic"}, "notes_on_the_results": {"notes": ["In the calculated order, spins are parallel out to 3.69 Å, and opposed in all of the Fe–Fe pairs at 3.96 Å and in all at 5.41 Å. The real crystal's pattern can be another.", "Spin–orbit coupling is added to the collinear state by second variation. In r²SCAN the spin moments within atomic spheres are Fe ±2.71 μB.", "The easy axis is c. Spins at right angles to it, along a, cost 2.10 meV per magnetic atom more, so K = 5.83 MJ/m³, to within about 0.20 from the k-points and how they are summed.", "In meV per magnetic atom, the energy along a less that along c is made of +1.93 from spin–orbit coupling in second variation with smearing, +0.14 from removing the smearing and +0.03 from the dipolar fields between the atoms (without a sample's shape). Half the change in each element's spin–orbit energy is Ta −0.68, Fe +0.04, Ir +1.86. That splits what two elements cause together equally between them, and would add up to the first part if second order were exact. Here the shares add up to +1.22, which is far from it, so they are at best a rough guide to which element causes the anisotropy.", "Orbital moments are means over a site's atoms, projected on orthogonalised (Löwdin) atomic orbitals, in second variation, and positive where parallel to the atom's spin.", "The dipolar part is summed over the spin density of the run without spin–orbit coupling. It leaves out each atom's field on itself, taking an atom to be all the points that lie nearest to it.", "In its projected form, r²SCAN sees the spin density only along the direction that is being tested, so a tilt of the spins away from that direction has no exchange field.", "The finest k-mesh has 3,456 points. The directions' energies are summed on it by tetrahedra, which have no smearing but converge more slowly with the k-mesh. The density, the spin and orbital moments and the elements' shares have a Gaussian smearing of 0.1 eV. The PAW data and the cutoff, of 627 eV, are the defaults of the DFT code."]}, "run_times": {"this_property": ["r²SCAN single point (8 atoms, 432 k-points, spin-polarised): 57 s on 4 vCPUs (Intel Xeon).", "NumPy and SciPy, dipolar sum over the spin density: 11 s on 4 vCPUs (Intel Xeon).", "r²SCAN single point with force-theorem magnetic anisotropy, continued from the converged state (8 atoms, 432 k-points, 3,456-point k-mesh for the non-self-consistent bands, spin-polarised): 8.6 min on 4 vCPUs (Intel Xeon).", "Together these used 39 vCPU-minutes."]}}